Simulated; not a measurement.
{"material": "Hf0.5Zr0.5O2 with La on 6.25% of the cation sites and compensating vacancies on 1.56% of the O sites, as a (111) film at -1% biaxial strain", "wanted": "its permittivity, stiffness and piezoelectric constants", "series": ["Hf0.5Zr0.5O2 with 2 X on cation sites and 1 anion vacancy, in a cell of 32 formula units, as a (111) film at -1% strain: the element X changes", "Hf0.5Zr0.5O2 with 2 La on cation sites and 1 anion vacancy, in a cell of 32 formula units, as a (111) film: the strain changes", "Fluorite oxides with 2 La on cation sites and 1 anion vacancy, in a cell of 32 formula units, as a (111) film at -1% strain: the host changes"], "method": "Plane-wave PAW DFT in our DFT code, at 0 K, in a neutral periodic cell of 32 formula units, Hf15Zr15La2O63, with a smooth cutoff centred at 570 eV (510 in HSE06). Structures were searched with the learned potential PET-MAD, and relaxed on the forces of r²SCAN+rVV10. The cations are in one fixed quasi-random arrangement. Vacancies and guest anions are on the lowest sites that a search of each stress-free phase found. The search for the tetragonal phase leans against forms in which Hf and Zr lose their eighth bond, so such a form can lie lower. The film is a bulk cell with no surfaces, whose plane is held at this strain from the same composition's stress-free polar phase (positive is tensile). It can stretch and shear out of that plane. The other phases are clamped to that plane, each in the lowest of the orientations that fit it best. One that wasn't found may last in an orientation that fits less well. Values in r²SCAN, PBEsol and LDA are each relaxed again in that functional, on its own lattice. Gaps are between the last filled and the first empty level on four k-points that include Γ, after a search for lower electronic states, and HSE06's are on the r²SCAN+rVV10 structures. Optical permittivities and Born charges are by perturbation theory, on k-points that our DFT code refines. The ions' harmonic response, the stiffness and the Berry phases are by finite differences on the k-point (¼, ¼, ¼).", "definitions": "Permittivities are relative and at fixed strain, stiffnesses are at fixed field, and piezoelectric constants are the proper ones. All are those of one domain, with no part from moving walls, hopping defects or a change of phase. Axes 1, 2 and 3 are x, y and z, which lie along or near each cell's a, b and c. In the polar phase a is the long axis, and c points along the polarisation as counted from the fluorite structure. The tetragonal phase has a cell like the fluorite's, and its fourfold axis is that of its largest shift, which is usually a. d33f is along the normal of the film, with the plane across it clamped. A mean is a third of the trace. Stiffnesses are the slopes of the stress in the strained state, and C13 is that of σ3. The effective polar frequency is that at which one vibration with all the Born charges' strength would give the ions' part of the permittivity. The shifts are means along axis 3, for a field or a strain along it, and linearity is tested only there. Coordinations are Hoppe's effective ones.", "known_errors": ["Mean errors of r²SCAN+rVV10 against measurements at room temperature, with marks that were set beforehand: monoclinic and polar fluorites' static permittivity, 17% on 4 values (mark 25%); bulk yttria-stabilised zirconia's static permittivity, 21% on 4 values (mark 20%) and 44% on 1 change with doping, which misses; doped tetragonal and cubic films' static permittivity, 41% on 6 values (mark 25%), which misses; yttria-stabilised zirconia's optical permittivity, 9% on 1 value (mark 10%).", "For HfO2 and its alloys alone, the sizes were off by these amounts: static permittivity −31 to +145% (8 values).", "For ZrO2 and its alloys alone, the sizes were off by these amounts: static permittivity −11 to +27% (6 values); optical permittivity +9% (1 value).", "Laboratories differ by up to about half on these permittivities. Stiffnesses, piezoelectric constants, strained films and uncompensated vacancies weren't checked against measurements.", "Against denser k-meshes, in one or two doped cells, the semilocal permittivities, stiffnesses and e33 moved by 0.2% at most, and the shears' e by under 2%, but the one k-point splits tetragonal HfO2's two equal principal values by up to 6%.", "In 16 polar cells VASP, along our DFT code's patterns of shifts, differed on average by 2.9% in the ions' part of ε33, 3.7% in e33 and 0.6% in C33.", "In 3 doped hafnias, the standard deviation between two or three quasi-random arrangements was 0 to 2% in the monoclinic phase's mean static permittivity, 1 to 5% in the polar one's, 18 to 39% in the tetragonal one's and 7 to 43% in e33.", "In 5 doped zirconias, the standard deviation between two or three quasi-random arrangements was 0 to 1% in the monoclinic phase's mean static permittivity, 1 to 10% in the polar one's, 2 to 7% in the tetragonal one's and 3 to 32% in e33."], "doubts": ["Some of these results are doubtful; see the notes after them."], "phases": {"polar orthorhombic (Pca2₁)": {"mean_static_permittivity": {"r²SCAN+rVV10": 23.2, "r²SCAN": 24.2, "PBEsol": 24.6, "LDA": 23.2}, "static_permittivity_normal_to_the_film": {"r²SCAN+rVV10": 24.2, "r²SCAN": 25.6, "PBEsol": 25.6, "LDA": 23.8}, "static_permittivity_11_22_33": {"r²SCAN+rVV10": [20.8, 24.0, 24.9], "r²SCAN": [21.9, 25.0, 25.7], "PBEsol": [21.9, 25.9, 25.9], "LDA": [20.5, 24.4, 24.6]}, "mean_optical_permittivity": {"r²SCAN+rVV10": 4.86, "r²SCAN": 4.84, "PBEsol": 5.29, "LDA": 5.3}, "e33_C_per_m2": {"r²SCAN+rVV10": -1.67, "r²SCAN": -1.49, "PBEsol": -1.57, "LDA": -1.82}, "e31_C_per_m2": {"r²SCAN+rVV10": -1.34, "r²SCAN": -1.53, "PBEsol": -1.25, "LDA": -0.98}, "e32_C_per_m2": {"r²SCAN+rVV10": -1.72, "r²SCAN": -1.73, "PBEsol": -1.61, "LDA": -1.58}, "e15_C_per_m2": {"r²SCAN+rVV10": -0.29, "r²SCAN": -0.45, "PBEsol": -0.28, "LDA": -0.16}, "e24_C_per_m2": {"r²SCAN+rVV10": 0.65, "r²SCAN": 0.63, "PBEsol": 0.69, "LDA": 0.72}, "d33f_pm_per_V": {"r²SCAN+rVV10": -4.66, "r²SCAN": -5.92, "PBEsol": -4.4, "LDA": -3.58}, "C11_C22_C33_GPa": {"r²SCAN+rVV10": [380, 368, 369], "r²SCAN": [361, 365, 372], "PBEsol": [365, 357, 358], "LDA": [398, 374, 368]}, "C23_C13_C12_GPa": {"r²SCAN+rVV10": [127, 122, 153], "r²SCAN": [124, 115, 143], "PBEsol": [126, 122, 149], "LDA": [135, 138, 168]}, "C44_C55_C66_GPa": {"r²SCAN+rVV10": [89, 84, 117], "r²SCAN": [87, 76, 111], "PBEsol": [83, 78, 111], "LDA": [88, 87, 120]}, "gap_eV": {"r²SCAN+rVV10": 3.95, "r²SCAN": 4.0, "PBEsol": 3.48, "LDA": 3.45, "HSE06": 5.02}, "lattice_constants_A": {"r²SCAN+rVV10": [5.254, 5.049, 5.1], "r²SCAN": [5.271, 5.063, 5.117], "PBEsol": [5.244, 5.045, 5.095], "LDA": [5.198, 5.006, 5.052]}, "what_explains_them_in_r²SCAN+rVV10": {"angles_deg": [89.1, 89.2, 89.3], "volume_per_cation_site_A3": 33.82, "density_g_per_cm3": 8.181, "by_element": {"La": {"coordination": 6.6, "bond_A": 2.386, "bader_charge_e": 2.14, "mean_born_charge_e": 4.32, "shift_against_O_pm_per_MV_per_cm": 0.92, "shift_against_O_pm_per_percent_of_strain": -1.96}, "Hf": {"coordination": 6.7, "bond_A": 2.126, "bader_charge_e": 2.72, "mean_born_charge_e": 5.23, "shift_against_O_pm_per_MV_per_cm": 0.82, "shift_against_O_pm_per_percent_of_strain": -1.14}, "Zr": {"coordination": 6.6, "bond_A": 2.135, "bader_charge_e": 2.68, "mean_born_charge_e": 5.29, "shift_against_O_pm_per_MV_per_cm": 0.85, "shift_against_O_pm_per_percent_of_strain": -1.19}, "O": {"coordination": 3.3, "bond_A": 2.135, "bader_charge_e": -1.35, "mean_born_charge_e": -2.64}}, "mean_stress_in_the_plane_GPa": -3.5, "anions'_mean_polar_shift_A": 0.282, "vacancies'_and_guest_anions'_sites": [{"what": "anion vacancy", "bonded_sites": ["Hf", "La", "Zr"], "nearest_dopant_A": 2.0}], "effective_polar_frequency_per_cm": 302, "ions'_part_of_the_permittivity_33": {"linear": 20.1, "between fields of ±1 MV/cm": 20.2}, "with_the_ions_clamped": {"e33_C_per_m2": 0.61, "C33_GPa": 432}, "ions'_part_of_e33_C_per_m2": {"linear": -2.28, "between strains of ±0.5%": -2.28}}}, "tetragonal (P4₂/nmc)": {"orientation": "It has its fourfold axis at about 55° to the film's normal.", "mean_static_permittivity": {"r²SCAN+rVV10": 52.2, "r²SCAN": 38.3, "PBEsol": 47.1, "LDA": 36.6}, "static_permittivity_normal_to_the_film": {"r²SCAN+rVV10": 43.6, "r²SCAN": 33.8, "PBEsol": 42.9, "LDA": 42.9}, "static_permittivity's_principal_values": {"r²SCAN+rVV10": [21.6, 43.1, 92.0], "r²SCAN": [21.3, 39.0, 54.6], "PBEsol": [23.3, 44.4, 73.5], "LDA": [24.6, 36.6, 48.5]}, "mean_optical_permittivity": {"r²SCAN+rVV10": 4.86, "r²SCAN": 4.81, "PBEsol": 5.28, "LDA": 5.33}, "gap_eV": {"r²SCAN+rVV10": 4.51, "r²SCAN": 4.51, "PBEsol": 4.02, "LDA": 4.01, "HSE06": 5.66}, "lattice_constants_A": {"r²SCAN+rVV10": [5.232, 5.115, 5.104], "r²SCAN": [5.27, 5.128, 5.116], "PBEsol": [5.225, 5.107, 5.098], "LDA": [5.136, 5.064, 5.055]}, "share_of_Hf_and_Zr_with_eight_bonds_of_those_that_vacancies_allow": {"r²SCAN+rVV10": 0.53, "r²SCAN": 0.3, "PBEsol": 0.34, "LDA": 0.61}, "what_explains_them_in_r²SCAN+rVV10": {"angles_deg": [88.4, 89.4, 88.9], "volume_per_cation_site_A3": 34.12, "density_g_per_cm3": 8.107, "by_element": {"La": {"coordination": 7.2, "bond_A": 2.431, "bader_charge_e": 2.15, "mean_born_charge_e": 4.28, "shift_against_O_pm_per_MV_per_cm": 1.24}, "Hf": {"coordination": 6.4, "bond_A": 2.125, "bader_charge_e": 2.73, "mean_born_charge_e": 5.26, "shift_against_O_pm_per_MV_per_cm": 1.93}, "Zr": {"coordination": 6.6, "bond_A": 2.148, "bader_charge_e": 2.69, "mean_born_charge_e": 5.34, "shift_against_O_pm_per_MV_per_cm": 1.66}, "O": {"coordination": 3.3, "bond_A": 2.145, "bader_charge_e": -1.36, "mean_born_charge_e": -2.66}}, "mean_stress_in_the_plane_GPa": 0.0, "anions'_mean_tetragonal_shift_along_a_b_c_A": [0.27, 0.03, 0.05], "vacancies'_and_guest_anions'_sites": [{"what": "anion vacancy", "bonded_sites": ["Hf", "La", "Zr", "Zr"], "nearest_dopant_A": 2.1}], "effective_polar_frequency_per_cm": 187, "ions'_part_of_the_permittivity_33": {"linear": 42.3, "between fields of ±1 MV/cm": 42.0}}}, "monoclinic (P2₁/c)": {"not_found": "It relaxed to a structure nearer to the tetragonal phase. It ended 0.36 Å rms from the pure tetragonal phase, with 1 atom over 0.7 Å from its sites, and 48% of the way to the monoclinic phase."}}, "changes": {"from": "Hf0.5Zr0.5O2 with La on 6.25% of the cation sites and compensating vacancies on 1.56% of the O sites, as a (111) film at 0% biaxial strain", "the polar phase's static permittivity normal to the film": {"r²SCAN+rVV10": 0.2, "r²SCAN": 0.7, "PBEsol": 0.3, "LDA": 0.0, "methods_agree_on_the_sign": "too close to tell"}, "the polar phase's e33, in C/m²": {"r²SCAN+rVV10": -0.19, "r²SCAN": -0.16, "PBEsol": -0.17, "LDA": -0.22, "methods_agree_on_the_sign": "yes"}, "the polar phase's d33 with its plane clamped, in pm/V": {"r²SCAN+rVV10": -1.11, "r²SCAN": -2.03, "PBEsol": -1.18, "LDA": -0.88, "methods_agree_on_the_sign": "yes"}, "the tetragonal phase's static permittivity normal to the film, with its fourfold axis at about 55° to the film's normal": {"r²SCAN+rVV10": 5.0, "r²SCAN": -7.3, "PBEsol": 2.8, "LDA": 6.7, "methods_agree_on_the_sign": "no", "note": "In at least one method the other case's tetragonal cell is far from its pure phase."}}, "r²SCAN+rVV10_structure_of_the_polar_phase": {"cell_A": [[10.508, 0.067, 0.086], [0.051, 10.098, 0.086], [0.051, 0.067, 10.2]], "fractional_positions": {"La": "0.9938 0.0018 0.9930; 0.7514 0.5075 0.7513", "Hf": "0.9843 0.9902 0.5006; 0.0201 0.7571 0.2492; 0.9838 0.4896 0.4966; 0.0120 0.2595 0.7471; 0.7354 0.7608 0.4926; 0.7339 0.2565 0.5001; 0.4993 0.7642 0.7407; 0.5152 0.7583 0.2483; 0.4869 0.4895 0.0055; 0.4861 0.4876 0.5032; 0.5147 0.2527 0.7528; 0.2669 0.9896 0.2481; 0.2381 0.7541 0.9990; 0.2330 0.7575 0.4960; 0.2352 0.2632 0.0050", "Zr": "0.0202 0.7524 0.7459; 0.9890 0.4890 0.0004; 0.0188 0.2615 0.2559; 0.7629 0.9834 0.7431; 0.7670 0.9936 0.2562; 0.7398 0.7667 0.0192; 0.7665 0.4902 0.2500; 0.7329 0.2579 0.0036; 0.4856 0.9928 0.9971; 0.4836 0.9940 0.4969; 0.5161 0.2580 0.2526; 0.2594 0.9905 0.7496; 0.2651 0.4835 0.7476; 0.2688 0.4913 0.2531; 0.2341 0.2555 0.4997", "O": "0.8571 0.8369 0.8668; 0.8829 0.8468 0.6209; 0.8719 0.8540 0.3763; 0.8767 0.8453 0.1347; 0.9492 0.5836 0.8160; 0.8239 0.5934 0.5457; 0.9392 0.5844 0.3073; 0.8105 0.5825 0.0479; 0.8743 0.3368 0.8803; 0.8824 0.3521 0.6208; 0.8664 0.3552 0.3771; 0.8845 0.3587 0.1293; 0.9265 0.0832 0.7829; 0.8093 0.0794 0.5556; 0.9362 0.0890 0.3196; 0.8060 0.0943 0.0830; 0.6155 0.8578 0.8726; 0.6279 0.8869 0.6233; 0.6151 0.8908 0.3746; 0.6309 0.9006 0.1276; 0.5820 0.6466 0.5873; 0.6880 0.6652 0.3131; 0.5717 0.6560 0.0735; 0.6080 0.3768 0.8834; 0.6252 0.3797 0.6224; 0.6199 0.3965 0.3763; 0.6326 0.3938 0.1283; 0.6744 0.1406 0.8305; 0.5665 0.1519 0.5750; 0.6805 0.1603 0.3257; 0.5595 0.1593 0.0740; 0.3655 0.8540 0.8713; 0.3779 0.8541 0.6179; 0.3661 0.8533 0.3704; 0.3889 0.8540 0.1202; 0.4662 0.5882 0.8243; 0.3264 0.5934 0.5744; 0.4381 0.5911 0.3254; 0.3234 0.5902 0.0724; 0.3667 0.3563 0.8750; 0.3834 0.3508 0.6255; 0.3709 0.3565 0.3781; 0.3827 0.3531 0.1265; 0.4283 0.0851 0.8167; 0.3155 0.0887 0.5712; 0.4326 0.0884 0.3196; 0.3155 0.0867 0.0676; 0.1258 0.8760 0.8636; 0.1328 0.8925 0.6187; 0.1169 0.8940 0.3736; 0.1463 0.8814 0.1305; 0.1985 0.6507 0.8214; 0.0734 0.6534 0.5674; 0.1858 0.6586 0.3219; 0.0661 0.6617 0.0657; 0.1197 0.3880 0.8757; 0.1328 0.3914 0.6266; 0.1203 0.3950 0.3770; 0.1384 0.4054 0.1270; 0.1713 0.1492 0.8332; 0.0658 0.1595 0.5659; 0.1880 0.1585 0.3224; 0.0759 0.1793 0.0849"}}, "notes_on_the_results": {"doubts": ["In every method the tetragonal cell has distorted with the cell's own period, and only 30 to 61% of the Hf and Zr that could have eight bonds keep them. That can halve its permittivity."]}, "run_times": ["one phase's search with PET-MAD, and its r²SCAN+rVV10 relaxations in our DFT code, 6 runs (95 atoms): 694 to 3,458 s each on 4 vCPUs (AMD EPYC).", "one phase's r²SCAN+rVV10 relaxations in our DFT code as a clamped film, with starts and steps from PET-MAD, 3 runs (95 atoms): 291 to 582 s each on 8 vCPUs (AMD EPYC, AMD EPYC 9755).", "r²SCAN+rVV10 relaxations and responses to fields and strains, for 2 phases, in our DFT code (95 atoms): 3,261 s on 16 vCPUs (Intel Xeon).", "the phases relaxed again in r²SCAN, in our DFT code, with steps from PET-MAD (95 atoms): 204 s on 8 vCPUs (Intel Xeon).", "r²SCAN relaxations and responses to fields and strains, for 2 phases, in our DFT code (95 atoms): 2,155 s on 16 vCPUs (Intel Xeon 6975P-C).", "the phases relaxed again in PBEsol, in our DFT code, with steps from PET-MAD (95 atoms): 259 s on 8 vCPUs (Intel Xeon).", "PBEsol relaxations and responses to fields and strains, for 2 phases, in our DFT code (95 atoms): 3,342 s on 8 vCPUs (Intel Xeon).", "the phases relaxed again in LDA, in our DFT code, with steps from PET-MAD (95 atoms): 272 s on 8 vCPUs (AMD EPYC 9755).", "LDA relaxations and responses to fields and strains, for 2 phases, in our DFT code (95 atoms): 1,275 s on 8 vCPUs (AMD EPYC).", "HSE06 single points in our DFT code, with a search for lower electronic states (95 atoms): 474 s on 16 vCPUs (AMD EPYC)."]}